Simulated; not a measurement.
{"formula": "Na3H2F", "space_group": "P-3m1", "property": "band gap", "method": {"name": "HSE06, without phonons or spin–orbit coupling, but for the values that name the coupling", "program": "dft"}, "notes": ["HSE06's band edges were sought on its k-mesh, at points where the ground state's bands lie at or near their edges, and where its own levels pointed to a narrower gap. So a place that symmetry doesn't fix is usually taken from those bands, and is only rough.", "Coordinates of k are in the reciprocal axes of the conventional cell."], "structure": {"cell": {"a": 3.333, "c": 8.168}, "sites": [["Na", "1a", 0, 0, 0], ["Na", "2d", "1/3", "2/3", 0.3393], ["H", "2d", "1/3", "2/3", 0.83], ["F", "1b", 0, 0, 0.5]], "relaxed_in": "r²SCAN", "starting_structure": "a calculated one from the Open Quantum Materials Database"}, "values": {"band_gap_eV": 4.79, "gap_type": "indirect", "valence_top_at": "near k = (0.29, 0.31, 0.44)", "conduction_bottom_at": "Γ", "least_direct_gap_eV": 5.93, "least_direct_gap_at": "near k = (0, 0.49, 0.18)", "band_gap_with_spin_orbit_eV": 4.79}, "ground_state": {"method": "r²SCAN", "program": "dft", "energy_above_hull_meV_per_atom": 5, "band_gap_eV": 4.2, "magnetic_order": "none"}, "notes_on_the_results": {"notes": ["Spin–orbit coupling doesn't change the gap in r²SCAN on this structure, and so is taken not to change HSE06's."], "on_the_method": {"known_error": "In our tests on ten ionic halides to which it gave 4 to 6 eV, HSE06 was 1.1 to 2.6 eV narrower than the measured band gap."}}, "run_times": {"this_property": ["HSE06 single point with band energies (6 atoms, 72 k-points, bands at 2 k-points): 5 s on 16 vCPUs (AMD EPYC).", "r²SCAN+SOC single point with band energies (6 atoms, 144 k-points, with a search for the band edges over many further k-points): 3 s on 16 vCPUs (Intel Xeon).", "Together these used 2.1 vCPU-minutes.", "Of these, the runs added for a study of the band edges with spin–orbit coupling (methods run: r²SCAN+SOC) used 48 vCPU-seconds.", "A calculation may also rest on runs that weren't added for it."]}}